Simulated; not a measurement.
{"formula": "Na2LuMoO4(PO4)", "space_group": "Ibca", "property": "phonon spectrum", "method": {"name": "harmonic phonons by finite displacements in r²SCAN", "program": "The DFT code for the forces and phonopy 4.13 for the interpolation, with our own scripts for the force constants and sums", "known_error": "In our tests of r²SCAN on insulators without moments, the highest optical frequency at Γ, without any longitudinal shift, was typically 1.3% from the measured one (91 crystals) and the entropy at 298 K 1.2% (62), with nine in ten within about 6 and 4%, but one soft polar mode was 30% too low."}, "notes": ["The force constants are from frozen waves at 5 distinct wavevectors, on a superlattice that is at least 13 Å across.", "The LO–TO splitting is from Born charges and ε∞ found by perturbation theory with r²SCAN.", "The sums over the modes are given whether or not the crystal survives to each temperature, and leave out anharmonicity and thermal expansion.", "An instability between the calculated wavevectors could be missed, as could a weak one to a uniform strain.", "The Debye temperature is that of a Debye spectrum with the same mean frequency, and can lie far from the usual one, which rests on the sound waves.", "The dispersion's lines are in the reciprocal axes of the conventional cell, and run from Γ up to the wave that doubles the primitive cell. A point with * is interpolated, which is least sure for the lowest branches, and can make a real mode imaginary. At ζ = 0 the longitudinal modes have their shift for that direction. Only the lowest and the highest modes are listed, and … stands for the rest.", "Wavevectors q are in the reciprocal axes of the conventional cell.", "The remaining notes are on the crystal's structure and ground state.", "In a wide-gap oxide of Ti, V, Nb, Ta, Mo or W, the gap in r²SCAN is typically 0 to 15% below the measured edge of absorption, by our tests."], "caution": "Some of these results are doubtful; see the notes after them.", "values": {"has_imaginary_modes": null, "highest_frequency_cm-1": 1160, "optical_frequencies_at_gamma_cm-1": [34, 34, 36, 40, 47, 50, 53, 55, 56, 62, 67, 71, 76, 77, 78, 78, 81, 90, 93, 95, 98, 100, 102, 103, 108, 112, 114, 118, 121, 124, 125, 131, 132, 134, 136, 139, 143, 147, 161, 163, 165, 165, 167, 168, 168, 171, 173, 175, 175, 184, 190, 190, 193, 196, 200, 205, 206, 209, 213, 217, 218, 219, 220, 234, 237, 237, 237, 237, 240, 241, 243, 243, 257, 265, 273, 274, 276, 309, 309, 311, 313, 315, 321, 324, 325, 327, 329, 334, 338, 341, 343, 347, 359, 362, 365, 369, 371, 372, 372, 375, 383, 388, 398, 410, 418, 470, 478, 499, 518, 521, 532, 543, 546, 561, 569, 591, 603, 611, 627, 628, 645, 792, 794, 824, 828, 832, 835, 855, 863, 875, 883, 885, 927, 928, 928, 932, 933, 975, 979, 980, 981, 983, 992, 1020, 1032, 1060, 1061, 1072, 1087, 1090, 1092, 1092, 1154], "frequencies_at_zone_boundary_cm-1": {"q = (0, 0, 1)": [6, 15, 25, 34, 39, 42, 46, 48, 50, 56, 60, 62, 64, 69, 74, 79, 83, 85, 87, 87, 92, 94, 96, 100, 103, 106, 108, 110, 114, 122, 122, 124, 124, 125, 126, 128, 130, 136, 136, 138, 140, 144, 145, 149, 157, 158, 160, 163, 163, 163, 170, 181, 184, 195, 196, 199, 200, 205, 209, 209, 211, 213, 215, 225, 228, 228, 230, 237, 241, 241, 242, 244, 244, 251, 251, 253, 260, 274, 279, 293, 309, 310, 314, 315, 316, 320, 322, 327, 331, 334, 336, 339, 339, 340, 352, 358, 362, 362, 366, 368, 370, 379, 380, 383, 389, 390, 410, 418, 469, 479, 499, 519, 522, 534, 543, 543, 561, 574, 591, 602, 611, 627, 632, 645, 791, 794, 825, 827, 845, 849, 855, 875, 878, 884, 902, 929, 932, 933, 933, 935, 975, 979, 980, 981, 983, 992, 1020, 1032, 1060, 1061, 1076, 1085, 1087, 1092, 1114, 1160], "q = (1/2, 1/2, 0)": [13, 13, 31, 31, 51, 51, 54, 54, 59, 59, 68, 68, 71, 71, 75, 75, 78, 78, 90, 90, 94, 94, 101, 101, 107, 107, 110, 110, 122, 122, 130, 130, 132, 132, 138, 138, 141, 141, 143, 143, 151, 151, 157, 157, 162, 162, 166, 166, 173, 173, 179, 179, 188, 188, 197, 197, 202, 202, 210, 210, 211, 211, 217, 217, 223, 223, 232, 232, 238, 238, 240, 240, 249, 249, 250, 250, 269, 269, 272, 272, 314, 314, 317, 317, 318, 318, 319, 319, 327, 327, 329, 329, 347, 347, 351, 351, 362, 362, 366, 366, 383, 383, 385, 385, 394, 394, 395, 395, 491, 491, 492, 492, 541, 541, 541, 541, 579, 579, 579, 579, 629, 629, 630, 630, 808, 808, 826, 826, 842, 842, 854, 854, 891, 891, 892, 892, 931, 931, 931, 931, 977, 977, 977, 977, 1030, 1030, 1031, 1031, 1073, 1073, 1076, 1076, 1105, 1105, 1107, 1107], "q = (1/2, 0, 1/2)": [25, 25, 30, 30, 36, 36, 47, 47, 52, 52, 71, 71, 74, 74, 78, 78, 80, 80, 85, 85, 88, 88, 96, 96, 112, 112, 118, 118, 126, 126, 126, 126, 132, 132, 139, 139, 142, 142, 144, 144, 150, 150, 154, 154, 158, 158, 169, 169, 172, 172, 183, 183, 192, 192, 195, 195, 201, 201, 207, 207, 213, 213, 219, 219, 226, 226, 228, 228, 237, 237, 244, 244, 247, 247, 252, 252, 261, 261, 275, 275, 312, 312, 315, 315, 317, 317, 322, 322, 325, 325, 330, 330, 347, 347, 352, 352, 364, 364, 364, 364, 382, 382, 387, 387, 393, 393, 396, 396, 484, 484, 501, 501, 541, 541, 542, 542, 577, 577, 580, 580, 622, 622, 637, 637, 814, 814, 816, 816, 850, 850, 863, 863, 865, 865, 906, 906, 928, 928, 932, 932, 976, 976, 977, 977, 1018, 1018, 1057, 1057, 1073, 1073, 1076, 1076, 1082, 1082, 1117, 1117], "q = (0, 1/2, 1/2)": [28, 28, 39, 39, 47, 47, 52, 52, 54, 54, 65, 65, 68, 68, 72, 72, 77, 77, 85, 85, 94, 94, 98, 98, 102, 102, 105, 105, 111, 111, 117, 117, 124, 124, 129, 129, 134, 134, 139, 139, 148, 148, 151, 151, 158, 158, 165, 165, 174, 174, 178, 178, 187, 187, 192, 192, 200, 200, 210, 210, 213, 213, 220, 220, 223, 223, 233, 233, 236, 236, 240, 240, 249, 249, 262, 262, 274, 274, 284, 284, 310, 310, 315, 315, 320, 320, 324, 324, 328, 328, 335, 335, 341, 341, 357, 357, 362, 362, 368, 368, 375, 375, 379, 379, 392, 392, 414, 414, 473, 473, 508, 508, 526, 526, 545, 545, 565, 565, 597, 597, 624, 624, 637, 637, 793, 793, 826, 826, 841, 841, 864, 864, 876, 876, 917, 917, 931, 931, 932, 932, 976, 976, 983, 983, 985, 985, 1027, 1027, 1061, 1061, 1078, 1078, 1096, 1096, 1143, 1143]}, "dispersion_cm-1": {"(ζ, 0, 0)": {"ζ = 0": [0, 0, 0, 34, 34, 36, 39, 47, 53, 55, 56, 60, 62, 67, 74, 76, 77, "…", 1072, 1087, 1091, 1092, 1092, 1154], "ζ = 1/2*": [20, 24, 26, 28, 41, 43, 47, 49, 51, 52, 65, 67, 75, 76, 77, "…", 1078, 1080, 1083, 1117, 1117], "ζ = 1": [6, 15, 25, 34, 39, 42, 46, 48, 50, 56, 60, 62, 64, 69, 74, "…", 1085, 1087, 1092, 1114, 1160]}, "(0, ζ, 0)": {"ζ = 0": [0, 0, 0, 34, 36, 38, 39, 47, 50, 53, 56, 62, 67, 71, 76, 77, 78, 78, "…", 1072, 1090, 1092, 1092, 1141, 1154], "ζ = 1/2*": [22, 29, 39, 45, 46, 47, 50, 51, 55, 58, 64, 64, 64, 65, 71, 72, "…", 1083, 1089, 1100, 1136, 1152], "ζ = 1": [6, 15, 25, 34, 39, 42, 46, 48, 50, 56, 60, 62, 64, 69, 74, "…", 1085, 1087, 1092, 1114, 1160]}, "(0, 0, ζ)": {"ζ = 0": [0, 0, 0, 34, 34, 36, 39, 47, 50, 53, 55, 56, 66, 67, 71, 76, 77, "…", 1087, 1090, 1092, 1114, 1154], "ζ = 1/2*": [10, 17, 22, 26, 37, 43, 45, 49, 50, 52, 54, 56, 68, 72, 73, "…", 1087, 1088, 1092, 1114, 1157], "ζ = 1": [6, 15, 25, 34, 39, 42, 46, 48, 50, 56, 60, 62, 64, 69, 74, "…", 1085, 1087, 1092, 1114, 1160]}}, "density_of_states": {"bin_width_cm-1": 100, "percent_of_modes": [15, 21, 15, 17, 3, 6, 3, 1, 6, 6, 6, 1]}, "mean_frequency_cm-1": 393, "mean_frequency_by_element_cm-1": {"Na": 144, "Lu": 138, "Mo": 288, "P": 653, "O": 468}, "debye_temperature_of_the_mean_frequency_K": 755, "widest_gap_cm-1": 146, "branch_groups": [{"branches": 108, "range_cm-1": [0, 418], "kinetic_energy_percent": {"O": 54, "Na": 22, "Lu": 11}}, {"branches": 8, "range_cm-1": [469, 546], "kinetic_energy_percent": {"O": 88, "P": 11}}, {"branches": 4, "range_cm-1": [561, 603], "kinetic_energy_percent": {"O": 75, "P": 24}}, {"branches": 4, "range_cm-1": [611, 645], "kinetic_energy_percent": {"O": 74, "P": 25}}, {"branches": 16, "range_cm-1": [791, 935], "kinetic_energy_percent": {"O": 85, "Mo": 15}}, {"branches": 16, "range_cm-1": [974, 1160], "kinetic_energy_percent": {"O": 69, "P": 31}}], "zero_point_energy_meV_per_atom": 73.2, "vibrational_free_energy_meV_per_atom": {"50 K": 73, "100 K": 70, "200 K": 57, "298 K": 37, "600 K": -59, "1000 K": -240}, "vibrational_entropy_J_per_K_mol_atoms": {"50 K": 2.9, "100 K": 7.6, "200 K": 16.2, "298 K": 22.9, "600 K": 37.3, "1000 K": 49.2}, "isochoric_heat_capacity_J_per_K_mol_atoms": {"50 K": 4.6, "100 K": 9.5, "200 K": 15.2, "298 K": 18.3, "600 K": 22.4, "1000 K": 23.9}, "isochoric_specific_heat_at_298_K_J_per_g_K": 0.499, "mean_on_site_force_constant_N_per_m": {"Na": 37, "Lu": 257, "Mo": 982, "P": 1040, "O": 300}, "rms_displacement_along_one_axis_at_298_K_Å": null, "rms_displacement_along_one_axis_at_0_K_Å": null, "rms_displacement_by_axis_at_298_K_Å": null}, "structure": {"cell": {"a": 6.772, "b": 11.962, "c": 17.936}, "sites": [["Na", "16f", 0.0077, 0.0588, 0.1536], ["Lu", "8d", 0.25, 0.3207, 0], ["Mo", "8e", 0, 0.25, 0.3239], ["P", "8d", 0.25, 0.0676, 0], ["O", "16f", 0.0387, 0.1296, 0.7701], ["O", "16f", 0.0728, 0.1482, 0.0069], ["O", "16f", 0.214, 0.2278, 0.3802], ["O", "16f", 0.2402, 0.009, 0.5684]], "relaxed_in": "r²SCAN", "starting_structure": "a calculated one from the Materials Project"}, "ground_state": {"method": "r²SCAN", "program": "dft", "energy_above_hull_meV_per_atom": 19, "magnetic_order": "none"}, "notes_on_the_results": {"notes": ["The mode of 6 cm⁻¹ at the zone-boundary point q = (0, 0, 1) is within the calculation's noise of zero, and so might be imaginary.", "The optical frequencies at Γ are without the shift of the longitudinal modes, which takes none above the highest.", "The zone's boundary is listed only where a wave doubles the cell. The softest mode there has 40% of its kinetic energy on Mo, 33% on O, 15% on Na and 11% on Lu. O moves furthest.", "A mode at Γ or on the zone's boundary is too soft, beside the calculation's noise, to be sure of its frequency or that it's real, so the displacements are unsettled and may be far off, and the sums at 50 to 200 K are less sure than the rest."]}, "run_times": {"this_property": ["r²SCAN single point, 182 runs: from 16 s (52 atoms, 24 k-points) to 2.9 min (104 atoms, 12 k-points) on 16 vCPUs, summing to 3.6 h.", "r²SCAN DFPT permittivity and Born charges with their ground state (52 atoms, 16 k-points, further k-points of its own for the field's response): 52 s on 16 vCPUs (Intel Xeon).", "phonopy, phonon spectrum and thermal properties from given force constants (52 atoms): 14 s on 4 vCPUs (AMD EPYC).", "phonopy, phonon density of states from given force constants (52 atoms): 6 s on 4 vCPUs (AMD EPYC).", "phonopy, phonon dispersion from given force constants (52 atoms): 3 s on 4 vCPUs (AMD EPYC).", "Together these used 58 vCPU-hours."]}}